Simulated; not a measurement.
{"formula": "Ba4Zn4N", "space_group": "I4/mmm", "property": "relaxed structure and formation energy", "method": {"name": "r²SCAN", "program": "dft", "known_error": "On alloys and other crystals with few anions or none in our tests, it missed measured formation enthalpies by 0.05 eV per atom and volumes by 1.5% on average. Its competing phases and elements may have used any of our builds. Put on one zero, their energies agreed within 0.13 meV per atom in nine of ten, but about one magnetic run in fifty ended in another state."}, "notes": ["A learned potential took the relaxation's first steps, and DFT finished it. No distortion of lower symmetry was looked for, except any that an order of spins or orbitals brings, so the crystal may be unstable against one.", "The hull is built from a list of measured and predicted phases of these elements, in the same method. Most of those were relaxed by a learned potential and then loosely by DFT, which in a few left the potential's cell as it was.", "The states at the Fermi level are averaged over about 0.1 eV.", "A label such as Zn1 counts that element's sites, in the structure's order.", "The formation energy is relative to bcc Ba, hcp Zn and N₂ molecules.", "Our list of phases has no other structure of this formula, so none was compared."], "structure": {"cell": {"a": 7.911, "c": 8.689}, "sites": [["Ba", "8h", 0.2486, 0.2486, 0], ["Zn", "4d", 0, 0.5, 0.25], ["Zn", "4e", 0, 0, 0.2249], ["N", "2a", 0, 0, 0]], "relaxed_in": "r²SCAN", "before_relaxation": {"source": "a calculated one, made by putting other elements into a structure from the Materials Project or the Crystallography Open Database and relaxing it with the learned potential PET-OMat", "space_group": "I4/mmm", "cell": {"a": 8.015, "c": 8.659}, "sites": [["Ba", "8h", 0.2479, 0.2479, 0], ["Zn", "4d", 0, 0.5, 0.25], ["Zn", "4e", 0, 0, 0.2302], ["N", "2a", 0, 0, 0]]}}, "values": {"formation_energy_eV_per_atom": -0.27, "energy_above_hull_meV_per_atom": 79, "cohesive_energy_eV_per_atom": 2.36, "band_gap_eV": 0.0, "states_at_fermi_level_per_eV_per_atom": 0.74, "unenhanced_sommerfeld_coefficient_mJ_per_K2_per_mol_of_atoms": 1.75, "density_g_per_cm3": 5.04, "volume_Å3_per_atom": 30.21, "magnetic_order": "none", "dimensions_of_bonding": 3, "is_polar": false, "nearest_neighbours_Å": {"Zn–N": 1.95, "Ba–N": 2.78, "Ba–Zn": 3.4}, "neighbours": {"Ba": "1 N at 2.78 Å and 6 Zn (2 at 3.40 and 4 at 3.54 Å)", "Zn1": "8 Ba at 3.54 Å", "Zn2": "1 N at 1.95 Å and 4 Ba at 3.40 Å", "N": "2 Zn at 1.95 Å (180° apart) and 4 Ba at 2.78 Å [NZn₂Ba₄ octahedron]"}, "shortest_distances_of_other_pairs_Å": {"Zn–Zn": 3.91, "Ba–Ba": 3.93}, "lowest_mixture_of_other_formulas": [{"formula": "Ba2Zn3", "space_group": "Immm", "share_of_atoms": 0.476, "formation_energy_eV_per_atom": -0.215, "structure_is_from": "Alexandria"}, {"formula": "Ba2N", "space_group": "R-3m", "share_of_atoms": 0.333, "formation_energy_eV_per_atom": -0.59, "structure_is_from": "the Materials Project"}, {"formula": "BaZn5", "space_group": "Cmcm", "share_of_atoms": 0.191, "formation_energy_eV_per_atom": -0.26, "structure_is_from": "the Materials Project"}], "energy_above_that_mixture_meV_per_atom": 79}, "notes_on_the_results": {"notes": ["No lower state came from starting with parallel or opposed spins."]}, "run_times": {"relaxation_and_ground_state": ["The learned potential PET-MAD, first guess at the structure, which DFT may not use (9 atoms): 15 s on 4 vCPUs (AMD EPYC).", "r²SCAN single point, 10 runs: from 7 s (9 atoms, 128 k-points, light settings) to 43 s (18 atoms, 64 k-points, spin-polarised, light settings) on 4 vCPUs (AMD EPYC), summing to 3.7 min.", "r²SCAN single point (18 atoms, 64 k-points, spin-polarised, light settings): 17 s on 16 vCPUs (AMD EPYC).", "r²SCAN relaxation (9 atoms, 192 k-points, 5 steps): 12 s on 16 vCPUs (AMD EPYC).", "r²SCAN single point with band energies (9 atoms, 192 k-points, bands at 89 k-points): 10 s on 16 vCPUs (AMD EPYC).", "Together these used 26 vCPU-minutes."]}}